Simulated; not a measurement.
{"property": "capture of carriers at a defect's level", "host": "β-Si₃N₄", "formula": "Si3N4", "space_group": "P6_3/m", "defect": "C on a site of N next to Si on a site of N", "symbol": "C_N–Si_N", "level": "(+3/+2)", "lies_on": "site 1 of N's 2 kinds (3 Si at a mean 1.73 Å in the crystal) and site 2 of N's 2 kinds (3 Si at a mean 1.74 Å in the crystal)", "series": ["Capture at the levels of C_N–Si_N in β-Si₃N₄", "Capture at the (+3/+2) level of C_N in β-Si₃N₄, alone and with a neighbouring defect", "Capture at the (+3/+2) level of Si_N in β-Si₃N₄, alone and with a neighbouring defect"], "method": "Every value is calculated by DFT, and not measured, in our plane-wave PAW DFT code. Each is under its method's name: the screened hybrid HSE06; DD-r²SCAN, which is r²SCAN with a share of 1/ε∞ = 0.248 of unscreened exact exchange; the middle-range hybrid HISS; or plain r²SCAN, whose gap is too narrow. The cell has 168 sites, on r²SCAN's lattice, with one mean-value k-point and smooth cutoffs centred on 480 eV (HSE06 and HISS) and 510 eV (DD-r²SCAN and r²SCAN). Each charge's start came from a search of many sites, shapes and spins in r²SCAN and HSE06, on an earlier build. HSE06 relaxed those starts. To find two states that a downhill path joins, one charge's structure is then given the other charge and relaxed. Each method relaxed both states at those spins, and followed each along the line through the minima, with closed shells kept unpolarised. Lower electronic states were searched for at both minima's structures, and not at the other points. The points take a looser SCF tolerance than the default, which moved a test's energy by under 0.2 meV. Where the carrier leaves its orbital on the defect, the difference of the two curves is extended as a straight line. Levels have Kumagai and Oba's correction (Phys. Rev. B 89, 195205), and count from that method's own band edges. The ions beyond the cell are added, as a second vibration that a point charge displaces, to the relaxation energies, Huang–Rhys factors, light, barriers and cross-sections. Cross-sections follow Alkauskas, Yan and Van de Walle (Phys. Rev. B 90, 075202), on each method's anharmonic curves. All take HSE06's electron–phonon coupling with the bands within 26 meV of the edge, uncorrected for the cell's charge, and a point charge's Sommerfeld factor at HSE06's harmonic mean mass. That analysis is by our own code. There is no spin–orbit coupling, dispersion term, vibrational entropy or narrowing of the gap by vibrations.", "lab_check": {"result": "This kind missed most of the marks that were set before it was compared with measurements. Only its levels passed. The figures are HSE06's, mostly for Si, Ge and GaN, and no gate oxide or silicon nitride was checked.", "levels": "Passed in HSE06 and DD-r²SCAN, and missed in the other two. 55 of 57 were found, and missed by 0.13 eV on average (10% of the gap), and by up to 0.67. DD-r²SCAN's missed by 0.13, HISS's by 0.18 and r²SCAN's by 0.28. Differences within a host missed by 0.14 eV, which is 90% of their mean size, though those over 0.2 eV had the right sign in 93% of pairs. The only three in oxides (Ga₂O₃ and ZnO) were all about 0.4 eV too shallow (34 to 71% of their depth). HSE06's gaps of GaN and AlN are 8% too narrow, and the other hybrids' 5 to 16% too wide. Oxides' gaps may be further off.", "relaxation_energies": "Missed. 20 were too large by 0.17 eV on average (53% of the measured mean), as an offset and not a factor, and the other hybrids' were larger still. In GaN about 0.07 eV of that comes from how the measured ones are defined. Changes within a host were good to 28%, and those over 0.1 eV had the right sign in 96% of pairs. Ten phonon energies were 37% too low, largely as they leave out the ions beyond the cell.", "light": "Missed. All 16 energies were too low, by 0.45 eV on average (17%; DD-r²SCAN's missed by 12% and HISS's by 11%) and by up to 1.3 in ZnO, though changes over 0.2 eV within a host all had the right sign. Ten widths in GaN were within 11% on average, but their order was unreliable.", "cross_sections": "Missed badly. 30 of 44 got a value. The 16 that release under three times their relaxation energy were off by a median factor of 10, and by up to 10⁵. The other 14 were off by a median factor of about 6,000, and by up to 10¹⁰ or more, nearly all too low, as were all 7 at attractive centres.", "barriers": "Missed. The cross-sections' own had a value for only 11, which missed by 0.02 eV on average, or as much as their size. Of the 16 classical barriers on the curves, 8 were under 0.1 eV, and the rest were 0.12 to 2.3 eV. So a high barrier or a small cross-section here doesn't show that the real capture is slow."}, "known_error": "A random sample, of 69 levels of 25 defects, was repeated in HSE06 in a cell about twice as large, at one k-point. In gaps over 2 eV the levels moved by 0.3% of the gap on average, the relaxation energies by 1.5% of their mean and the barriers by 5% of theirs. In narrower gaps those were 1.3%, 7% and 27%, the last mostly in a few cases. Cross-sections typically moved under twofold, but at worst by over 10⁵ (in Ge). By the later, fuller set of those repeats, about one in nine distances between the minima, and one in seven Huang–Rhys factors, moved by 10% or more. Searching 26 crossings in all coordinates changed their barriers by about 20% of their mean, and lowered 5 by over 0.1 eV. In a small cell, VASP's HSE06 repeated 172 sums of the two relaxation energies to 0.3% of their mean in the wider gaps, and to 0.5% in the narrower. In one more it ended in another electronic state, and was 55% higher. A barrier that rests on an extended curve is rough. Searching 61 defects again, with three times the random moves, found a lower state at 7 of their 183 stable charges (4%).", "definitions": "Q is the mass-weighted distance along the straight line from the higher charge's minimum (x = 0) to the lower's (x = 1). A charge's relaxation energy is its energy at the other's structure above its own minimum. Its phonon energy is from the cell's curvature along Q about that minimum, and its Huang–Rhys factor counts the phonons in its relaxation. A barrier on the curves is the least classical energy at which the two states meet, with the carrier at its band's edge. Tunnelling or a crossing off the line can make a real activation energy far lower, and a repulsive centre's field adds to it. Marcus's is (released − λ)²/4λ, for the mean relaxation energy λ, where the two are within twofold. A capture is inverted if it releases more than the final charge's relaxation energy. Light's energies are vertical ones, between the level and that band's edge. They're given where they lie in the gap and both charges keep the carrier on the defect, and don't show that it glows. A width is at half height, for a Gaussian. It takes one vibration along the line for all those in the cell, and so is narrower than they would give wherever soft and stiff ones both take part. A cross-section is for direct capture by many phonons alone, into one final structure, and is the coefficient over √(3kT/m), with the density-of-states mass. It leaves out capture through excited or hydrogen-like states, other vibrations, Auger capture and light, so a real one can be far larger. The carrier is taken to be in its band, though many oxides trap holes by themselves. A host's atom between the sites, with an empty site beside it, has sometimes just swung aside by about 1 Å, with its bonds whole. A small v is a vacancy.", "notes_with_values_in_HSE06_unless_they_name_another_method": ["Some of these results are doubtful; see the notes after them."], "band_gap_eV": {"HSE06": 5.77, "DD-r²SCAN": 6.95, "HISS": 6.62, "r²SCAN": 4.99}, "level_above_valence_band_eV": {"HSE06": 0.04, "DD-r²SCAN": 0.57, "HISS": 0.42, "r²SCAN": -0.45}, "distance_between_the_minima_u½Å": {"HSE06": 1.26, "DD-r²SCAN": 1.3, "HISS": 1.31, "r²SCAN": 1.22}, "longest_move_of_an_atom_Å": {"HSE06": 0.1, "DD-r²SCAN": 0.1, "HISS": 0.1, "r²SCAN": 0.09}, "part_of_each_relaxation_energy_from_ions_beyond_the_cell_eV": 0.21, "states": [{"charge": 3, "net_spin_μB": 1, "structure_in_HSE06": "One Si lies between the sites, with 3 N at 1.68 to 2.10 Å and 1 C at 1.79 Å. One C lies on a 3-fold site of N, with 4 Si at 1.79 to 1.88 Å. One Si lies 0.98 Å from a 3-fold site of N, with 1 N at 1.86 Å, 1 C at 1.88 Å and 2 Si at 2.36 to 2.47 Å. A 4-fold site of Si is empty, 1.20 Å from the Si, 1.60 Å from the C and 1.58 Å from the Si.", "relaxation_is_a_rough_one_from_an_extended_curve_in": "r²SCAN", "relaxation_energy_eV": {"HSE06": 0.77, "DD-r²SCAN": 0.84, "HISS": 0.88, "r²SCAN": 0.68}, "phonon_energy_meV": {"HSE06": 55, "DD-r²SCAN": 56, "HISS": 57, "r²SCAN": 52}, "Huang_Rhys_factor": {"HSE06": 12.0, "DD-r²SCAN": 13.0, "HISS": 13.0, "r²SCAN": 11.0}}, {"charge": 2, "net_spin_μB": 0, "structure_in_HSE06": "One Si lies between the sites, with 3 N at 1.69 to 2.16 Å and 1 C at 1.77 Å. One C lies on a 3-fold site of N, with 4 Si at 1.77 to 1.94 Å. One Si lies 0.90 Å from a 3-fold site of N, with 1 N at 1.89 Å, 1 C at 1.94 Å and 2 Si at 2.23 to 2.33 Å. A 4-fold site of Si is empty, 1.17 Å from the Si, 1.58 Å from the C and 1.60 Å from the Si.", "relaxation_energy_eV": {"HSE06": 0.87, "DD-r²SCAN": 0.93, "HISS": 0.97, "r²SCAN": 0.8}, "phonon_energy_meV": {"HSE06": 61, "DD-r²SCAN": 62, "HISS": 63, "r²SCAN": 59}, "Huang_Rhys_factor": {"HSE06": 13.0, "DD-r²SCAN": 13.0, "HISS": 14.0, "r²SCAN": 12.0}}], "electron_capture": {"reaction": "C_N–Si_N(+3) + e⁻ → C_N–Si_N(+2)", "centre": "attractive", "energy_released_eV": {"HSE06": 5.73, "DD-r²SCAN": 6.38, "HISS": 6.2, "r²SCAN": 5.44}, "barrier_on_the_curves_eV": {"HSE06": "over 2.5", "DD-r²SCAN": "over 2.5", "HISS": "over 2.5", "r²SCAN": "over 2.5"}, "Marcus's_barrier_eV": {"HSE06": "over 2.5", "DD-r²SCAN": "over 2.5", "HISS": "over 2.5", "r²SCAN": "over 2.5"}, "emitted_light_eV": {"HSE06": 4.86, "DD-r²SCAN": 5.44, "HISS": 5.23, "r²SCAN": 4.63}, "its_width_at_0_K_eV": {"HSE06": 0.61, "DD-r²SCAN": 0.63, "HISS": 0.64, "r²SCAN": 0.59}, "doubts_on_the_cross_section": "In HSE06 the capture releases over three times its relaxation energy, where one vibration gives far too little, and other routes usually take over. An attractive centre often captures much faster through its hydrogen-like states.", "direct_multiphonon_cross_section_at_300_K_cm²": {"HSE06": "under 1e-24", "DD-r²SCAN": "under 1e-24", "HISS": "under 1e-24", "r²SCAN": "under 1e-24"}, "in_HSE06": {"coupling_eV_per_u½Å": 0.026, "coupling_taken_at": "C_N–Si_N(+2)", "Sommerfeld_factor_at_300_K": 43.0}}, "hole_capture": {"reaction": "C_N–Si_N(+2) + h⁺ → C_N–Si_N(+3)", "centre": "repulsive", "energy_released_eV": {"HSE06": 0.04, "DD-r²SCAN": 0.57, "HISS": 0.42, "r²SCAN": -0.45}, "barrier_on_the_curves_eV": {"DD-r²SCAN": 0.02, "HISS": 0.07}, "Marcus's_barrier_eV": {"HSE06": 0.19, "DD-r²SCAN": 0.03, "HISS": 0.07, "r²SCAN": 0.48}, "absorbed_light_that_frees_the_carrier_eV": {"HSE06": 0.91, "DD-r²SCAN": 1.51, "HISS": 1.4, "r²SCAN": 0.36}, "doubts_on_the_cross_section": "A point charge overstates the repulsion of so heavy or weakly screened a carrier.", "direct_multiphonon_cross_section_at_300_K_cm²": {"HSE06": "under 1e-24", "DD-r²SCAN": 4.6e-23, "HISS": 1.2e-23, "r²SCAN": "under 1e-24"}, "in_HSE06": {"coupling_eV_per_u½Å": 0.011, "coupling_taken_at": "C_N–Si_N(+3)", "Sommerfeld_factor_at_300_K": 2.1e-07}}, "agreement_between_methods": {"the_level_lies": {"in the gap's lower half": "HSE06, DD-r²SCAN and HISS", "outside the gap": "r²SCAN"}, "the_lower_barrier_on_the_curves_is": {"the hole's": "HSE06, DD-r²SCAN, HISS and r²SCAN"}, "the_electron's_capture_is": {"inverted": "HSE06, DD-r²SCAN, HISS and r²SCAN"}, "the_hole's_capture_is": {"not inverted": "HSE06, DD-r²SCAN, HISS and r²SCAN"}, "range_of_λ_among_the_hybrids_as_percent_of_its_mean": 12}, "atoms_in_HSE06": {"orbital_that_takes_the_carrier": "By Löwdin's projections at x = 0.5 and one k-point, which can make like atoms differ, it has 33% on Si2 (mostly p), 12% on N6 (mostly p), 10% on Si5 (mostly p), 8% on Si6 (mostly p), 6% on N7 (mostly p) and 6% on N5 (mostly p), and 5% on the half of the atoms that is furthest from the defect.", "bonds_and_near_distances_that_change_most_Å_from_+3_to_+2": ["Si6–Si2 2.467 → 2.335", "Si5–Si2 2.361 → 2.231", "Si1–N4 2.098 → 2.159", "C1–Si2 1.881 → 1.941", "Si6–N8 1.704 → 1.742", "N3–Si2 1.858 → 1.895"], "columns": "atom | place at x = 0, in Å from the defect's middle | move to x = 1, in Å | moments at x = 0 and 1, in μB", "nearest_atoms": ["Si1 | 1.03 -0.49 0.62 | -0.01 0.04 0.00 | 0.01 0.00", "Si2 | -1.09 0.86 -0.32 | -0.05 0.04 0.06 | 0.28 0.00", "C1 | -0.01 -0.60 -0.83 | 0.00 0.01 0.02 | 0.02 0.00", "N1 | 0.23 -0.78 2.08 | 0.01 0.00 0.00 | 0.00 0.00", "N2 | 1.68 1.09 0.57 | 0.03 0.01 0.01 | 0.03 0.00", "Si3 | 0.18 0.24 -2.44 | -0.03 0.02 0.03 | 0.01 0.00", "N3 | -1.32 1.29 -2.11 | -0.01 0.02 0.01 | 0.01 0.00", "Si4 | 0.18 -2.46 -0.95 | -0.01 0.02 0.01 | 0.01 0.00", "N4 | 1.20 -2.58 0.55 | -0.01 -0.02 0.00 | 0.00 0.00", "Si5 | -3.25 0.40 0.52 | 0.07 -0.02 -0.04 | 0.13 0.00", "Si6 | -1.05 3.17 0.52 | 0.05 -0.07 -0.03 | 0.10 0.00", "N5 | -3.88 0.98 -0.95 | -0.05 -0.03 -0.01 | 0.06 0.00", "N6 | -2.85 -1.24 0.55 | -0.08 -0.06 0.01 | 0.11 0.00", "N7 | -0.28 3.59 -0.94 | 0.00 0.08 -0.02 | 0.06 0.00", "N8 | -2.68 3.67 0.53 | 0.03 -0.01 0.00 | 0.01 0.00"]}, "curves_in_HSE06": {"columns": "x | Q in u½Å | the cell's energy in eV above its own minimum, of C_N–Si_N(+3) | of C_N–Si_N(+2). Brackets mark a point that the curve leaves out, as one charge's electrons are changing their state there or before it, and a dash one that wasn't obtained.", "points": ["-2.22 | -2.80 | 2.581 | 5.748", "-1.60 | -2.02 | 1.389 | 4.008", "-1.04 | -1.31 | 0.593 | 2.574", "-0.50 | -0.62 | 0.138 | 1.443", "0.00 | 0.00 | 0.000 | 0.666", "0.25 | 0.32 | 0.035 | 0.381", "0.50 | 0.63 | 0.142 | 0.172", "0.75 | 0.95 | 0.320 | 0.043", "1.00 | 1.26 | 0.568 | 0.000", "1.45 | 1.83 | (1.152) | 0.146", "1.91 | 2.40 | – | 0.608", "2.37 | 2.99 | – | 1.406", "2.85 | 3.59 | – | 2.605"]}, "host_crystal": {"primitive_cell_Å": ["0.0000 0.0000 -2.9061", "3.8027 -6.5865 0.0000", "-7.6055 0.0000 0.0000"], "supercell_matrix": [[0, 2, 1], [0, 1, -1], [-4, -1, 0]], "nearest_image_Å": 13.2, "means_over_directions_in_r²SCAN": {"optical_permittivity": 4.02, "static_permittivity": 7.75, "mean_longitudinal_optical_phonon_meV": 130}, "masses_of_one_band_and_valley_in_HSE06": {"electron": {"density_of_states": 0.71, "harmonic_mean": 0.47}, "hole": {"density_of_states": 1.0, "harmonic_mean": 0.96}}}, "notes_on_the_results": {"notes_with_values_in_HSE06_unless_they_name_another_method": ["C_N–Si_N(+3) is never the lowest charge (a negative U), by at least 0.03 eV: +4 and +2 are equal at 0.07 eV from the valence band's edge.", "In r²SCAN the level lies outside the gap, so one of the two charges would give up its carrier to a band."]}, "run_times": ["HSE06 relaxation and search for lower electronic states in our DFT code, 3 runs (168 atoms): 18 to 28 s each on one H100.", "HSE06 in our DFT code: both charges' relaxations, the points of both curves, and the searches for lower electronic states (168 atoms): 116 s on one H100.", "HSE06 relaxation of the perfect supercell, and band edges in the primitive cell, in our DFT code (168 atoms): 27 s on one H200.", "HSE06 electron–phonon couplings with the band edges in our DFT code (168 atoms): 105 s on one H100.", "DD-r²SCAN in our DFT code: both charges' relaxations, the points of both curves, and the searches for lower electronic states (168 atoms): 148 s on one H100.", "DD-r²SCAN relaxation of the perfect supercell, and band edges in the primitive cell, in our DFT code (168 atoms): 17 s on one H200.", "HISS in our DFT code: both charges' relaxations, the points of both curves, and the searches for lower electronic states (168 atoms): 169 s on one H100.", "HISS relaxation of the perfect supercell, and band edges in the primitive cell, in our DFT code (168 atoms): 37 s on one H200.", "r²SCAN in our DFT code: both charges' relaxations, the points of both curves, and the searches for lower electronic states (168 atoms): 574 s on 32 vCPUs (AMD EPYC 9755).", "r²SCAN relaxation of the perfect supercell, and band edges in the primitive cell, in our DFT code (168 atoms): 12 s on 32 vCPUs (AMD EPYC)."]}